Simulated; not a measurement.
{"formula": "Be3N2", "space_group": "P6_3/mmc", "property": "effective masses", "method": {"name": "r²SCAN without spin–orbit coupling or phonons, as the bare bands' conductivity masses, averaged over each edge's carriers at 300 K", "program": "The DFT code and BoltzTraP2 26.3.1", "known_error": "In our tests against HSE06 with spin–orbit coupling, r²SCAN's mean masses were 8% off for the electrons of 12 semiconductors and 13% off for the holes of nine, which were mostly too light."}, "notes": ["A carrier's mass is the harmonic mean over directions.", "The distance to the next band is the least at one k-point, among the states within 0.1 eV of the edge.", "The remaining notes are on the crystal's structure and ground state.", "A real form can lie above another if it is made at high pressure or temperature. DFT can also misrank two forms, as r²SCAN puts rutile above anatase, and hcp Co above bcc.", "The gap in r²SCAN is typically 20 to 30% too narrow, by our tests."], "caution": "The crystal's structure or ground state is in some doubt; see the notes after the results.", "values": {"electron_mass_mₑ": 0.35, "electron_masses_by_direction_mₑ": {"in the ab plane": 0.45, "along c": 0.25}, "electron_density_of_states_mass_mₑ": 0.76, "effective_density_of_conduction_states_at_300_K_per_cm3": 1.7e+19, "conduction_bottom_at": "M", "distance_to_the_next_conduction_band_eV": 1.72, "hole_mass_mₑ": 1.2, "hole_masses_by_direction_mₑ": {"in the ab plane": 1.0, "along c": 1.9}, "hole_density_of_states_mass_mₑ": 2.0, "effective_density_of_valence_states_at_300_K_per_cm3": 7.2e+19, "valence_top_at": "Γ", "distance_to_the_next_valence_band_eV": 0.0}, "structure": {"cell": {"a": 2.836, "c": 9.727}, "sites": [["Be", "2b", 0, 0, 0.25], ["Be", "4f", "1/3", "2/3", 0.0782], ["N", "2a", 0, 0, 0], ["N", "2c", "1/3", "2/3", 0.25]], "relaxed_in": "r²SCAN", "starting_structure": "a calculated one from the Materials Project"}, "ground_state": {"method": "r²SCAN", "program": "dft", "energy_above_hull_meV_per_atom": 31, "magnetic_order": "none"}, "notes_on_the_results": {"notes": ["Two bands meet at the valence top, to within 5 meV.", "The remaining notes are on the crystal's structure and ground state.", "The crystal lies 31 meV per atom above another structure of this formula, a measured one (COD 7222775) in space group Ia-3."]}, "run_times": {"this_property": ["r²SCAN single point with band energies, 5 runs (10 atoms, 192 k-points): from 5 s (bands at 138 k-points) to 9 s (bands at 320 k-points) on 4 vCPUs (AMD EPYC), summing to 34 s.", "BoltzTraP2, band interpolation and Boltzmann transport (10 atoms, 6 bands, 327 irreducible k-points): 14 s on 4 vCPUs (AMD EPYC).", "Together these used 3.2 vCPU-minutes."]}}